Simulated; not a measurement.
{"material": "amorphous Si₁O₁.₂₂N₀.₅₂ on GaN", "family": "amorphous insulators on GaN and silicon carbide", "design": {"channel": "GaN", "host": "Si", "guest": null, "share": 0.1, "nitrogen": 0.3}, "what": "one periodic stack of amorphous Si₁O₁.₂₂N₀.₅₂ and GaN(0001), with two interfaces", "formula": "Ga120H18N146O62Si46", "method": "Quenched from the melt with the learned potential PET-MAD, and partly relaxed in r²SCAN with the channel's inner planes held. The barriers use this stack's line-up, HSE06 edges for the channel, and dielectric-dependent PBE0 edges for the vibrating glass. The channel is two mirrored halves, whose backs are capped with hydrogen and face each other across a gap.", "check_against_measurements": {"summary": "Barriers for holes were compared with 18 photoemission values from three groups, mostly of simple oxides on GaN. A change of insulator within one group's values was 0.63 eV off, against 1.03 eV for predicting no change, but among the metal oxides alone it was hardly better than predicting no change. Barriers for electrons failed the same check (1.6 eV off, no better than no change), and oxynitrides, the interface's own dipole and the other properties are unchecked.", "properties": {"barrier for holes": {"bar": "missed, with an error in a change of 0.63 eV, where 0.5 was allowed and predicting no change gives 1.03", "least_change_taken_as_resolved": "0.65 eV"}}, "failed": {"barrier for electrons": "an error in a change of 1.63 eV, against a bar of 0.50 and 1.60 for predicting no change"}}, "known_limit": "Against 12 measured cases on GaN and SiC, ten of this method's conduction edges were within about 0.8 eV, as often high as low. MgO's was about 3 eV too low, and that of an oxide of Al and Ti 1.5 eV too high. So a change in the barrier for electrons between insulators was no better than predicting none.", "caveats": ["By our own rule, a cell is partly crystallised if its cations' strongest Bragg peak is over half a perfect crystal's. Glassy ones have 0.15 to 0.4 of it, and some lie between.", "The hybrid's gaps of these glasses can miss those of real films by about 2 eV either way. Silica's is 9.9 eV against a measured 8.9 (Afanas'ev and Stesmans, 2000), and MgO's barriers on GaN are 2.3 eV for holes and 0.1 for electrons, against a measured 1.2 and 2.8 (Supardan and colleagues, 2019)."], "against_photoemission": "This very pair wasn't compared. In the check's SiO₂ on GaN, the barrier for holes is within 0.1 eV of the median of 2 series of measurements (whose values span 1.2 eV). Nitrogen moves the valence edge, and this design may miss by another amount.", "quench_ps": 13.8, "partly_crystallised": false, "strongest_bragg_peak_of_the_cations": 0.284, "barriers_ev": {"electrons": 2.684, "holes": 0.738}, "r2scan_gap_at_one_k_point_ev": 0.485, "largest_force_left_ev_angstrom": 0.108, "structure_from_learned_potential": {"lattice_angstrom": [[9.567, 5.524, 0.0], [-9.567, 5.524, 0.0], [0.0, 0.0, 47.224]], "sites_fractional": [["Ga", 0.9956, 0.4904, 0.5964], ["Ga", 0.175, 0.8349, 0.6015], ["Ga", 0.0084, 0.0061, 0.5936], ["Ga", 0.1664, 0.3392, 0.5919], ["Ga", 0.3363, 0.6682, 0.5878], ["Ga", 0.3437, 0.1674, 0.5931], ["Ga", 0.5053, 0.4984, 0.5912], ["Ga", 0.6749, 0.841, 0.5928], ["Ga", 0.5112, 0.0062, 0.5919], ["Ga", 0.6988, 0.3442, 0.599], ["Ga", 0.84, 0.6701, 0.5866], ["Ga", 0.8436, 0.1771, 0.5971], ["N", 0.1655, 0.6658, 0.5844], ["N", 0.3337, 0.9946, 0.5815], ["N", 0.1769, 0.1747, 0.5811], ["N", 0.3398, 0.5036, 0.5797], ["N", 0.5038, 0.8333, 0.5791], ["N", 0.508, 0.3338, 0.5803], ["N", 0.6712, 0.6712, 0.5808], ["N", 0.843, 0.0064, 0.5806], ["N", 0.6763, 0.172, 0.5802], ["N", 0.8399, 0.5087, 0.5777], ["N", 0.0116, 0.8367, 0.5822], ["N", 0.001, 0.333, 0.5783], ["Ga", 0.163, 0.6663, 0.54], ["Ga", 0.3328, 0.9985, 0.5397], ["Ga", 0.1686, 0.1682, 0.5393], ["Ga", 0.3335, 0.4989, 0.5379], ["Ga", 0.5015, 0.8347, 0.5378], ["Ga", 0.5019, 0.3321, 0.5395], ["Ga", 0.6663, 0.6673, 0.5382], ["Ga", 0.8354, 0.0031, 0.5395], ["Ga", 0.6696, 0.1696, 0.5397], ["Ga", 0.8324, 0.4979, 0.5379], ["Ga", 0.0038, 0.8356, 0.5392], ["Ga", 0.9982, 0.3323, 0.5385], ["N", 0.0, 0.5, 0.5256], ["N", 0.1667, 0.8333, 0.5256], ["N", 0.0, 0.0, 0.5256], ["N", 0.1667, 0.3333, 0.5256], ["N", 0.3333, 0.6667, 0.5256], ["N", 0.3333, 0.1667, 0.5256], ["N", 0.5, 0.5, 0.5256], ["N", 0.6667, 0.8333, 0.5256], ["N", 0.5, 0.0, 0.5256], ["N", 0.6667, 0.3333, 0.5256], ["N", 0.8333, 0.6667, 0.5256], ["N", 0.8333, 0.1667, 0.5256], ["Ga", 0.0, 0.5, 0.4841], ["Ga", 0.1667, 0.8333, 0.4841], ["Ga", 0.0, 0.0, 0.4841], ["Ga", 0.1667, 0.3333, 0.4841], ["Ga", 0.3333, 0.6667, 0.4841], ["Ga", 0.3333, 0.1667, 0.4841], ["Ga", 0.5, 0.5, 0.4841], ["Ga", 0.6667, 0.8333, 0.4841], ["Ga", 0.5, 0.0, 0.4841], ["Ga", 0.6667, 0.3333, 0.4841], ["Ga", 0.8333, 0.6667, 0.4841], ["Ga", 0.8333, 0.1667, 0.4841], ["N", 0.1667, 0.6667, 0.4706], ["N", 0.3333, 1.0, 0.4706], ["N", 0.1667, 0.1667, 0.4706], ["N", 0.3333, 0.5, 0.4706], ["N", 0.5, 0.8333, 0.4706], ["N", 0.5, 0.3333, 0.4706], ["N", 0.6667, 0.6667, 0.4706], ["N", 0.8333, 1.0, 0.4706], ["N", 0.6667, 0.1667, 0.4706], ["N", 0.8333, 0.5, 0.4706], ["N", 0.0, 0.8333, 0.4706], ["N", 1.0, 0.3333, 0.4706], ["Ga", 0.1667, 0.6667, 0.4291], ["Ga", 0.3333, 1.0, 0.4291], ["Ga", 0.1667, 0.1667, 0.4291], ["Ga", 0.3333, 0.5, 0.4291], ["Ga", 0.5, 0.8333, 0.4291], ["Ga", 0.5, 0.3333, 0.4291], ["Ga", 0.6667, 0.6667, 0.4291], ["Ga", 0.8333, 1.0, 0.4291], ["Ga", 0.6667, 0.1667, 0.4291], ["Ga", 0.8333, 0.5, 0.4291], ["Ga", 0.0, 0.8333, 0.4291], ["Ga", 1.0, 0.3333, 0.4291], ["N", 0.0, 0.5, 0.4156], ["N", 0.1667, 0.8333, 0.4156], ["N", 0.0, 0.0, 0.4156], ["N", 0.1667, 0.3333, 0.4156], ["N", 0.3333, 0.6667, 0.4156], ["N", 0.3333, 0.1667, 0.4156], ["N", 0.5, 0.5, 0.4156], ["N", 0.6667, 0.8333, 0.4156], ["N", 0.5, 0.0, 0.4156], ["N", 0.6667, 0.3333, 0.4156], ["N", 0.8333, 0.6667, 0.4156], ["N", 0.8333, 0.1667, 0.4156], ["Ga", 0.0, 0.5, 0.3741], ["Ga", 0.1667, 0.8333, 0.3741], ["Ga", 0.0, 0.0, 0.3741], ["Ga", 0.1667, 0.3333, 0.3741], ["Ga", 0.3333, 0.6667, 0.3741], ["Ga", 0.3333, 0.1667, 0.3741], ["Ga", 0.5, 0.5, 0.3741], ["Ga", 0.6667, 0.8333, 0.3741], ["Ga", 0.5, 0.0, 0.3741], ["Ga", 0.6667, 0.3333, 0.3741], ["Ga", 0.8333, 0.6667, 0.3741], ["Ga", 0.8333, 0.1667, 0.3741], ["N", 0.1667, 0.6667, 0.3606], ["N", 0.3333, 1.0, 0.3606], ["N", 0.1667, 0.1667, 0.3606], ["N", 0.3333, 0.5, 0.3606], ["N", 0.5, 0.8333, 0.3606], ["N", 0.5, 0.3333, 0.3606], ["N", 0.6667, 0.6667, 0.3606], ["N", 0.8333, 1.0, 0.3606], ["N", 0.6667, 0.1667, 0.3606], ["N", 0.8333, 0.5, 0.3606], ["N", 0.0, 0.8333, 0.3606], ["N", 1.0, 0.3333, 0.3606], ["H", 0.3333, 1.0, 0.339], ["H", 0.1667, 0.1667, 0.339], ["H", 0.3333, 0.5, 0.339], ["H", 0.5, 0.8333, 0.339], ["H", 0.6667, 0.6667, 0.339], ["H", 0.6667, 0.1667, 0.339], ["H", 0.8333, 0.5, 0.339], ["H", 0.0, 0.8333, 0.339], ["H", 1.0, 0.3333, 0.339], ["Ga", 0.9955, 0.5008, 0.0021], ["Ga", 0.1542, 0.8238, 0.9972], ["Ga", 0.0156, 0.0018, 0.9993], ["Ga", 0.1672, 0.3353, 0.0077], ["Ga", 0.3335, 0.6665, 0.9957], ["Ga", 0.3144, 0.1504, 0.9965], ["Ga", 0.4943, 0.4849, 0.9971], ["Ga", 0.6669, 0.8264, 1.0], ["Ga", 0.5012, 0.9949, 0.9992], ["Ga", 0.6618, 0.326, 0.0], ["Ga", 0.8263, 0.6618, 0.9994], ["Ga", 0.8315, 0.1622, 0.003], ["N", 0.1691, 0.6622, 0.0137], ["N", 0.329, 0.9894, 0.011], ["N", 0.1672, 0.1712, 0.016], ["N", 0.3355, 0.5022, 0.012], ["N", 0.4988, 0.8267, 0.0128], ["N", 0.4888, 0.3143, 0.0132], ["N", 0.66, 0.6575, 0.0133], ["N", 0.841, 0.998, 0.0128], ["N", 0.6648, 0.1621, 0.0146], ["N", 0.8296, 0.499, 0.0141], ["N", 0.9917, 0.8252, 0.0134], ["N", 0.9973, 0.3326, 0.0142], ["Ga", 0.1687, 0.6673, 0.0545], ["Ga", 0.3329, 0.9987, 0.0535], ["Ga", 0.1675, 0.1656, 0.0565], ["Ga", 0.337, 0.5037, 0.0546], ["Ga", 0.4993, 0.8321, 0.0542], ["Ga", 0.4977, 0.3304, 0.0541], ["Ga", 0.6659, 0.6653, 0.0545], ["Ga", 0.8348, 0.999, 0.0546], ["Ga", 0.6651, 0.1662, 0.0554], ["Ga", 0.8325, 0.5005, 0.0553], ["Ga", 0.9989, 0.8315, 0.0546], ["Ga", 0.9986, 0.3335, 0.0563], ["N", 0.0, 0.5, 0.0685], ["N", 0.1667, 0.8333, 0.0685], ["N", 0.0, 0.0, 0.0685], ["N", 0.1667, 0.3333, 0.0685], ["N", 0.3333, 0.6667, 0.0685], ["N", 0.3333, 0.1667, 0.0685], ["N", 0.5, 0.5, 0.0685], ["N", 0.6667, 0.8333, 0.0685], ["N", 0.5, 0.0, 0.0685], ["N", 0.6667, 0.3333, 0.0685], ["N", 0.8333, 0.6667, 0.0685], ["N", 0.8333, 0.1667, 0.0685], ["Ga", 0.0, 0.5, 0.11], ["Ga", 0.1667, 0.8333, 0.11], ["Ga", 0.0, 0.0, 0.11], ["Ga", 0.1667, 0.3333, 0.11], ["Ga", 0.3333, 0.6667, 0.11], ["Ga", 0.3333, 0.1667, 0.11], ["Ga", 0.5, 0.5, 0.11], ["Ga", 0.6667, 0.8333, 0.11], ["Ga", 0.5, 0.0, 0.11], ["Ga", 0.6667, 0.3333, 0.11], ["Ga", 0.8333, 0.6667, 0.11], ["Ga", 0.8333, 0.1667, 0.11], ["N", 0.1667, 0.6667, 0.1235], ["N", 0.3333, 1.0, 0.1235], ["N", 0.1667, 0.1667, 0.1235], ["N", 0.3333, 0.5, 0.1235], ["N", 0.5, 0.8333, 0.1235], ["N", 0.5, 0.3333, 0.1235], ["N", 0.6667, 0.6667, 0.1235], ["N", 0.8333, 1.0, 0.1235], ["N", 0.6667, 0.1667, 0.1235], ["N", 0.8333, 0.5, 0.1235], ["N", 0.0, 0.8333, 0.1235], ["N", 1.0, 0.3333, 0.1235], ["Ga", 0.1667, 0.6667, 0.165], ["Ga", 0.3333, 1.0, 0.165], ["Ga", 0.1667, 0.1667, 0.165], ["Ga", 0.3333, 0.5, 0.165], ["Ga", 0.5, 0.8333, 0.165], ["Ga", 0.5, 0.3333, 0.165], ["Ga", 0.6667, 0.6667, 0.165], ["Ga", 0.8333, 1.0, 0.165], ["Ga", 0.6667, 0.1667, 0.165], ["Ga", 0.8333, 0.5, 0.165], ["Ga", 0.0, 0.8333, 0.165], ["Ga", 1.0, 0.3333, 0.165], ["N", 0.0, 0.5, 0.1785], ["N", 0.1667, 0.8333, 0.1785], ["N", 0.0, 0.0, 0.1785], ["N", 0.1667, 0.3333, 0.1785], ["N", 0.3333, 0.6667, 0.1785], ["N", 0.3333, 0.1667, 0.1785], ["N", 0.5, 0.5, 0.1785], ["N", 0.6667, 0.8333, 0.1785], ["N", 0.5, 0.0, 0.1785], ["N", 0.6667, 0.3333, 0.1785], ["N", 0.8333, 0.6667, 0.1785], ["N", 0.8333, 0.1667, 0.1785], ["Ga", 0.0, 0.5, 0.22], ["Ga", 0.1667, 0.8333, 0.22], ["Ga", 0.0, 0.0, 0.22], ["Ga", 0.1667, 0.3333, 0.22], ["Ga", 0.3333, 0.6667, 0.22], ["Ga", 0.3333, 0.1667, 0.22], ["Ga", 0.5, 0.5, 0.22], ["Ga", 0.6667, 0.8333, 0.22], ["Ga", 0.5, 0.0, 0.22], ["Ga", 0.6667, 0.3333, 0.22], ["Ga", 0.8333, 0.6667, 0.22], ["Ga", 0.8333, 0.1667, 0.22], ["N", 0.1667, 0.6667, 0.2335], ["N", 0.3333, 1.0, 0.2335], ["N", 0.1667, 0.1667, 0.2335], ["N", 0.3333, 0.5, 0.2335], ["N", 0.5, 0.8333, 0.2335], ["N", 0.5, 0.3333, 0.2335], ["N", 0.6667, 0.6667, 0.2335], ["N", 0.8333, 1.0, 0.2335], ["N", 0.6667, 0.1667, 0.2335], ["N", 0.8333, 0.5, 0.2335], ["N", 0.0, 0.8333, 0.2335], ["N", 1.0, 0.3333, 0.2335], ["H", 0.3333, 1.0, 0.2551], ["H", 0.1667, 0.1667, 0.2551], ["H", 0.3333, 0.5, 0.2551], ["H", 0.5, 0.8333, 0.2551], ["H", 0.6667, 0.6667, 0.2551], ["H", 0.6667, 0.1667, 0.2551], ["H", 0.8333, 0.5, 0.2551], ["H", 0.0, 0.8333, 0.2551], ["H", 1.0, 0.3333, 0.2551], ["N", 0.9956, 0.2372, 0.818], ["N", 0.2848, 0.6522, 0.9554], ["N", 0.2238, 0.1568, 0.8544], ["N", 0.4963, 0.4405, 0.9599], ["O", 0.4391, 0.0365, 0.681], ["N", 0.2285, 0.8591, 0.6443], ["O", 0.1694, 0.1188, 0.9143], ["Si", 0.1793, 0.0904, 0.651], ["Si", 0.8271, 0.1454, 0.836], ["N", 0.4597, 0.762, 0.8048], ["Si", 0.7693, 0.7884, 0.9397], ["O", 0.8567, 0.1458, 0.8692], ["Si", 0.8225, 0.3161, 0.9455], ["O", 0.998, 0.479, 0.8316], ["N", 0.6012, 0.696, 0.6814], ["N", 0.8235, 0.1561, 0.6381], ["Si", 0.3175, 0.0845, 0.8433], ["O", 0.7074, 0.7481, 0.8068], ["O", 0.6379, 0.3316, 0.8655], ["Si", 0.2974, 0.7423, 0.7228], ["Si", 0.3458, 0.6517, 0.7817], ["Si", 0.8584, 0.7961, 0.8212], ["Si", 0.0665, 0.4487, 0.7021], ["Si", 0.9227, 0.4472, 0.7504], ["O", 0.7466, 0.8974, 0.7227], ["O", 0.1539, 0.9972, 0.6793], ["O", 0.7356, 0.422, 0.8134], ["Si", 0.4921, 0.5517, 0.6657], ["N", 0.925, 0.6822, 0.8249], ["O", 0.4947, 0.1543, 0.7683], ["O", 0.5467, 0.2708, 0.7183], ["O", 0.3381, 0.5315, 0.6615], ["N", 0.9384, 0.4416, 0.6809], ["O", 0.4616, 0.8054, 0.7134], ["Si", 0.6814, 0.7088, 0.8749], ["Si", 0.0991, 0.9848, 0.9365], ["Si", 0.5809, 0.4074, 0.8865], ["Si", 0.3945, 0.4297, 0.7539], ["Si", 0.6116, 0.8144, 0.8185], ["O", 0.7472, 0.9841, 0.8216], ["O", 0.3976, 0.8708, 0.912], ["O", 0.9082, 0.643, 0.8918], ["Si", 0.5757, 0.4195, 0.7065], ["N", 0.2047, 0.8321, 0.7124], ["N", 0.9642, 0.1025, 0.7628], ["Si", 0.1445, 0.8431, 0.6772], ["Si", 0.0768, 0.7369, 0.9014], ["O", 0.6944, 0.7402, 0.9083], ["Si", 0.9116, 0.9858, 0.7316], ["N", 0.8095, 0.2868, 0.9117], ["N", 0.6915, 0.8558, 0.9605], ["O", 0.4914, 0.4749, 0.6308], ["O", 0.2318, 0.3211, 0.7439], ["Si", 0.1103, 0.6026, 0.9495], ["Si", 0.1198, 0.4415, 0.8239], ["Si", 0.1971, 0.3839, 0.6564], ["O", 0.2436, 0.1184, 0.7857], ["N", 0.0148, 0.3734, 0.7357], ["O", 0.1133, 0.8018, 0.8688], ["O", 0.377, 0.6364, 0.896], ["Si", 0.2671, 0.185, 0.8874], ["N", 0.7147, 0.3656, 0.9615], ["N", 0.4823, 0.3962, 0.6771], ["O", 0.9546, 0.5757, 0.7277], ["Si", 0.6372, 0.2853, 0.833], ["O", 0.7383, 0.5188, 0.6982], ["Si", 0.6092, 0.8215, 0.7008], ["N", 0.5245, 0.0008, 0.6314], ["O", 0.6007, 0.0574, 0.878], ["O", 0.6445, 0.9723, 0.6797], ["Si", 0.6731, 0.0005, 0.6434], ["O", 0.2077, 0.5988, 0.705], ["Si", 0.4826, 0.3254, 0.6455], ["O", 0.5978, 0.5422, 0.869], ["O", 0.4126, 0.5752, 0.7634], ["Si", 0.3928, 0.0076, 0.6474], ["Si", 0.6051, 0.2125, 0.743], ["Si", 0.9466, 0.7248, 0.861], ["O", 0.8111, 0.1665, 0.9625], ["O", 0.1064, 0.3497, 0.6846], ["O", 0.5662, 0.7422, 0.8546], ["O", 0.5127, 0.4794, 0.7295], ["O", 0.6682, 0.4633, 0.9147], ["O", 0.2898, 0.7169, 0.7566], ["Si", 0.7523, 0.138, 0.8953], ["Si", 0.5968, 0.0894, 0.692], ["O", 0.2512, 0.5244, 0.8475], ["Si", 0.8395, 0.3107, 0.6539], ["O", 0.4191, 0.3069, 0.8959], ["O", 0.0029, 0.1297, 0.7134], ["O", 0.9885, 0.4392, 0.9587], ["N", 0.1553, 0.0279, 0.97], ["Si", 0.9042, 0.5274, 0.8122], ["N", 0.3518, 0.1456, 0.6368], ["N", 0.9887, 0.9524, 0.8071], ["O", 0.9296, 0.9122, 0.935], ["O", 0.4448, 0.3621, 0.7785], ["O", 0.3782, 0.8132, 0.8588], ["O", 0.0559, 0.6923, 0.9672], ["O", 0.6754, 0.8673, 0.6307], ["O", 0.6146, 0.0895, 0.7259], ["O", 0.1299, 0.8702, 0.9218], ["Si", 0.438, 0.9456, 0.8811], ["O", 0.9596, 0.5246, 0.7805], ["O", 0.7224, 0.2019, 0.8286], ["O", 0.6134, 0.3231, 0.6338], ["N", 0.8661, 0.4084, 0.6249], ["O", 0.2307, 0.9477, 0.8231], ["O", 0.9819, 0.8856, 0.7281], ["O", 0.201, 0.511, 0.7948], ["Si", 0.6833, 0.9994, 0.9499], ["O", 0.7585, 0.3316, 0.7522], ["Si", 0.144, 0.9528, 0.796], ["Si", 0.1002, 0.8457, 0.7379], ["Si", 0.9835, 0.0988, 0.7981], ["Si", 0.3795, 0.668, 0.862], ["O", 0.9848, 0.7099, 0.6776], ["N", 0.8393, 0.7987, 0.8578], ["Si", 0.4139, 0.2102, 0.7889], ["Si", 0.8983, 0.5607, 0.6941], ["O", 0.3655, 0.0378, 0.8727], ["O", 0.1374, 0.3987, 0.6266], ["O", 0.5446, 0.9957, 0.9613], ["O", 0.7023, 0.2295, 0.6759], ["O", 0.2131, 0.2478, 0.6546], ["N", 0.4652, 0.1986, 0.8225], ["O", 0.7715, 0.6519, 0.9562], ["Si", 0.3173, 0.7035, 0.9201], ["Si", 0.6485, 0.4664, 0.9484], ["N", 0.1374, 0.6347, 0.9137], ["Si", 0.0619, 0.2459, 0.7397], ["O", 0.0501, 0.0014, 0.6306], ["N", 0.1227, 0.8423, 0.7709], ["O", 0.7228, 0.0097, 0.9169]]}, "structure_after_r2scan": {"lattice_angstrom": [[9.567, 5.524, 0.0], [-9.567, 5.524, 0.0], [0.0, 0.0, 47.224]], "sites_fractional": [["Ga", 0.9904, 0.4901, 0.5973], ["Ga", 0.1717, 0.8346, 0.6017], ["Ga", 0.0052, 0.0062, 0.5938], ["Ga", 0.1627, 0.3401, 0.5924], ["Ga", 0.3343, 0.6692, 0.5887], ["Ga", 0.3397, 0.1678, 0.5936], ["Ga", 0.5023, 0.4988, 0.5915], ["Ga", 0.6723, 0.8422, 0.5934], ["Ga", 0.5072, 0.0066, 0.5925], ["Ga", 0.6954, 0.3456, 0.5996], ["Ga", 0.838, 0.6696, 0.5876], ["Ga", 0.8394, 0.1758, 0.5976], ["N", 0.163, 0.6657, 0.5845], ["N", 0.3307, 0.9956, 0.5817], ["N", 0.1738, 0.1754, 0.5812], ["N", 0.3366, 0.5039, 0.5799], ["N", 0.5016, 0.8344, 0.5794], ["N", 0.5048, 0.3341, 0.5805], ["N", 0.6691, 0.672, 0.5813], ["N", 0.8404, 0.007, 0.5807], ["N", 0.6732, 0.1727, 0.5807], ["N", 0.8366, 0.5085, 0.5775], ["N", 0.009, 0.8373, 0.5824], ["N", 0.9968, 0.3332, 0.5788], ["Ga", 0.1626, 0.6661, 0.5404], ["Ga", 0.3324, 0.9988, 0.54], ["Ga", 0.1684, 0.1685, 0.5395], ["Ga", 0.3332, 0.4991, 0.5382], ["Ga", 0.5012, 0.8348, 0.5382], ["Ga", 0.5018, 0.3321, 0.5398], ["Ga", 0.6664, 0.6676, 0.5386], ["Ga", 0.8351, 0.0033, 0.5397], ["Ga", 0.6693, 0.1696, 0.5401], ["Ga", 0.8322, 0.4981, 0.538], ["Ga", 0.0034, 0.8352, 0.5395], ["Ga", 0.9976, 0.3323, 0.5389], ["N", 0.0, 0.5, 0.5256], ["N", 0.1667, 0.8333, 0.5256], ["N", 0.0, 0.0, 0.5256], ["N", 0.1667, 0.3333, 0.5256], ["N", 0.3333, 0.6667, 0.5256], ["N", 0.3333, 0.1667, 0.5256], ["N", 0.5, 0.5, 0.5256], ["N", 0.6667, 0.8333, 0.5256], ["N", 0.5, 0.0, 0.5256], ["N", 0.6667, 0.3333, 0.5256], ["N", 0.8333, 0.6667, 0.5256], ["N", 0.8333, 0.1667, 0.5256], ["Ga", 0.0, 0.5, 0.4841], ["Ga", 0.1667, 0.8333, 0.4841], ["Ga", 0.0, 0.0, 0.4841], ["Ga", 0.1667, 0.3333, 0.4841], ["Ga", 0.3333, 0.6667, 0.4841], ["Ga", 0.3333, 0.1667, 0.4841], ["Ga", 0.5, 0.5, 0.4841], ["Ga", 0.6667, 0.8333, 0.4841], ["Ga", 0.5, 0.0, 0.4841], ["Ga", 0.6667, 0.3333, 0.4841], ["Ga", 0.8333, 0.6667, 0.4841], ["Ga", 0.8333, 0.1667, 0.4841], ["N", 0.1667, 0.6667, 0.4706], ["N", 0.3333, 1.0, 0.4706], ["N", 0.1667, 0.1667, 0.4706], ["N", 0.3333, 0.5, 0.4706], ["N", 0.5, 0.8333, 0.4706], ["N", 0.5, 0.3333, 0.4706], ["N", 0.6667, 0.6667, 0.4706], ["N", 0.8333, 1.0, 0.4706], ["N", 0.6667, 0.1667, 0.4706], ["N", 0.8333, 0.5, 0.4706], ["N", 0.0, 0.8333, 0.4706], ["N", 1.0, 0.3333, 0.4706], ["Ga", 0.1667, 0.6667, 0.4291], ["Ga", 0.3333, 1.0, 0.4291], ["Ga", 0.1667, 0.1667, 0.4291], ["Ga", 0.3333, 0.5, 0.4291], ["Ga", 0.5, 0.8333, 0.4291], ["Ga", 0.5, 0.3333, 0.4291], ["Ga", 0.6667, 0.6667, 0.4291], ["Ga", 0.8333, 1.0, 0.4291], ["Ga", 0.6667, 0.1667, 0.4291], ["Ga", 0.8333, 0.5, 0.4291], ["Ga", 0.0, 0.8333, 0.4291], ["Ga", 1.0, 0.3333, 0.4291], ["N", 0.0, 0.5, 0.4156], ["N", 0.1667, 0.8333, 0.4156], ["N", 0.0, 0.0, 0.4156], ["N", 0.1667, 0.3333, 0.4156], ["N", 0.3333, 0.6667, 0.4156], ["N", 0.3333, 0.1667, 0.4156], ["N", 0.5, 0.5, 0.4156], ["N", 0.6667, 0.8333, 0.4156], ["N", 0.5, 0.0, 0.4156], ["N", 0.6667, 0.3333, 0.4156], ["N", 0.8333, 0.6667, 0.4156], ["N", 0.8333, 0.1667, 0.4156], ["Ga", 0.0, 0.5, 0.3741], ["Ga", 0.1667, 0.8333, 0.3741], ["Ga", 0.0, 0.0, 0.3741], ["Ga", 0.1667, 0.3333, 0.3741], ["Ga", 0.3333, 0.6667, 0.3741], ["Ga", 0.3333, 0.1667, 0.3741], ["Ga", 0.5, 0.5, 0.3741], ["Ga", 0.6667, 0.8333, 0.3741], ["Ga", 0.5, 0.0, 0.3741], ["Ga", 0.6667, 0.3333, 0.3741], ["Ga", 0.8333, 0.6667, 0.3741], ["Ga", 0.8333, 0.1667, 0.3741], ["N", 0.1667, 0.6667, 0.3606], ["N", 0.3333, 1.0, 0.3606], ["N", 0.1667, 0.1667, 0.3606], ["N", 0.3333, 0.5, 0.3606], ["N", 0.5, 0.8333, 0.3606], ["N", 0.5, 0.3333, 0.3606], ["N", 0.6667, 0.6667, 0.3606], ["N", 0.8333, 1.0, 0.3606], ["N", 0.6667, 0.1667, 0.3606], ["N", 0.8333, 0.5, 0.3606], ["N", 0.0, 0.8333, 0.3606], ["N", 1.0, 0.3333, 0.3606], ["H", 0.3333, 1.0, 0.339], ["H", 0.1667, 0.1667, 0.339], ["H", 0.3333, 0.5, 0.339], ["H", 0.5, 0.8333, 0.339], ["H", 0.6667, 0.6667, 0.339], ["H", 0.6667, 0.1667, 0.339], ["H", 0.8333, 0.5, 0.339], ["H", 0.0, 0.8333, 0.339], ["H", 1.0, 0.3333, 0.339], ["Ga", 0.995, 0.5018, 0.0023], ["Ga", 0.1539, 0.8279, 0.9972], ["Ga", 0.0146, 0.0034, 0.9997], ["Ga", 0.1676, 0.3368, 0.0075], ["Ga", 0.3324, 0.6677, 0.9958], ["Ga", 0.3142, 0.1526, 0.9966], ["Ga", 0.4946, 0.4872, 0.9971], ["Ga", 0.6672, 0.8281, 0.0001], ["Ga", 0.5017, 0.9967, 0.9994], ["Ga", 0.6609, 0.3279, 0.0001], ["Ga", 0.827, 0.6634, 0.9992], ["Ga", 0.8314, 0.1643, 0.003], ["N", 0.1682, 0.664, 0.0135], ["N", 0.3297, 0.9914, 0.0111], ["N", 0.1672, 0.1728, 0.0162], ["N", 0.3354, 0.504, 0.0123], ["N", 0.4987, 0.828, 0.0127], ["N", 0.489, 0.3164, 0.0134], ["N", 0.6615, 0.6601, 0.0134], ["N", 0.8406, 0.0005, 0.013], ["N", 0.665, 0.1642, 0.0147], ["N", 0.8298, 0.5005, 0.0141], ["N", 0.9916, 0.8272, 0.0137], ["N", 0.9974, 0.3339, 0.0141], ["Ga", 0.1685, 0.6676, 0.0544], ["Ga", 0.333, 0.999, 0.0534], ["Ga", 0.1675, 0.1661, 0.0565], ["Ga", 0.3369, 0.504, 0.0546], ["Ga", 0.4992, 0.8322, 0.0541], ["Ga", 0.4978, 0.3303, 0.054], ["Ga", 0.6662, 0.6655, 0.0544], ["Ga", 0.8348, 0.9993, 0.0546], ["Ga", 0.665, 0.1665, 0.0553], ["Ga", 0.8323, 0.5008, 0.0552], ["Ga", 0.9987, 0.8315, 0.0547], ["Ga", 0.9987, 0.3336, 0.0562], ["N", 0.0, 0.5, 0.0685], ["N", 0.1667, 0.8333, 0.0685], ["N", 0.0, 0.0, 0.0685], ["N", 0.1667, 0.3333, 0.0685], ["N", 0.3333, 0.6667, 0.0685], ["N", 0.3333, 0.1667, 0.0685], ["N", 0.5, 0.5, 0.0685], ["N", 0.6667, 0.8333, 0.0685], ["N", 0.5, 0.0, 0.0685], ["N", 0.6667, 0.3333, 0.0685], ["N", 0.8333, 0.6667, 0.0685], ["N", 0.8333, 0.1667, 0.0685], ["Ga", 0.0, 0.5, 0.11], ["Ga", 0.1667, 0.8333, 0.11], ["Ga", 0.0, 0.0, 0.11], ["Ga", 0.1667, 0.3333, 0.11], ["Ga", 0.3333, 0.6667, 0.11], ["Ga", 0.3333, 0.1667, 0.11], ["Ga", 0.5, 0.5, 0.11], ["Ga", 0.6667, 0.8333, 0.11], ["Ga", 0.5, 0.0, 0.11], ["Ga", 0.6667, 0.3333, 0.11], ["Ga", 0.8333, 0.6667, 0.11], ["Ga", 0.8333, 0.1667, 0.11], ["N", 0.1667, 0.6667, 0.1235], ["N", 0.3333, 1.0, 0.1235], ["N", 0.1667, 0.1667, 0.1235], ["N", 0.3333, 0.5, 0.1235], ["N", 0.5, 0.8333, 0.1235], ["N", 0.5, 0.3333, 0.1235], ["N", 0.6667, 0.6667, 0.1235], ["N", 0.8333, 1.0, 0.1235], ["N", 0.6667, 0.1667, 0.1235], ["N", 0.8333, 0.5, 0.1235], ["N", 0.0, 0.8333, 0.1235], ["N", 1.0, 0.3333, 0.1235], ["Ga", 0.1667, 0.6667, 0.165], ["Ga", 0.3333, 1.0, 0.165], ["Ga", 0.1667, 0.1667, 0.165], ["Ga", 0.3333, 0.5, 0.165], ["Ga", 0.5, 0.8333, 0.165], ["Ga", 0.5, 0.3333, 0.165], ["Ga", 0.6667, 0.6667, 0.165], ["Ga", 0.8333, 1.0, 0.165], ["Ga", 0.6667, 0.1667, 0.165], ["Ga", 0.8333, 0.5, 0.165], ["Ga", 0.0, 0.8333, 0.165], ["Ga", 1.0, 0.3333, 0.165], ["N", 0.0, 0.5, 0.1785], ["N", 0.1667, 0.8333, 0.1785], ["N", 0.0, 0.0, 0.1785], ["N", 0.1667, 0.3333, 0.1785], ["N", 0.3333, 0.6667, 0.1785], ["N", 0.3333, 0.1667, 0.1785], ["N", 0.5, 0.5, 0.1785], ["N", 0.6667, 0.8333, 0.1785], ["N", 0.5, 0.0, 0.1785], ["N", 0.6667, 0.3333, 0.1785], ["N", 0.8333, 0.6667, 0.1785], ["N", 0.8333, 0.1667, 0.1785], ["Ga", 0.0, 0.5, 0.22], ["Ga", 0.1667, 0.8333, 0.22], ["Ga", 0.0, 0.0, 0.22], ["Ga", 0.1667, 0.3333, 0.22], ["Ga", 0.3333, 0.6667, 0.22], ["Ga", 0.3333, 0.1667, 0.22], ["Ga", 0.5, 0.5, 0.22], ["Ga", 0.6667, 0.8333, 0.22], ["Ga", 0.5, 0.0, 0.22], ["Ga", 0.6667, 0.3333, 0.22], ["Ga", 0.8333, 0.6667, 0.22], ["Ga", 0.8333, 0.1667, 0.22], ["N", 0.1667, 0.6667, 0.2335], ["N", 0.3333, 1.0, 0.2335], ["N", 0.1667, 0.1667, 0.2335], ["N", 0.3333, 0.5, 0.2335], ["N", 0.5, 0.8333, 0.2335], ["N", 0.5, 0.3333, 0.2335], ["N", 0.6667, 0.6667, 0.2335], ["N", 0.8333, 1.0, 0.2335], ["N", 0.6667, 0.1667, 0.2335], ["N", 0.8333, 0.5, 0.2335], ["N", 0.0, 0.8333, 0.2335], ["N", 1.0, 0.3333, 0.2335], ["H", 0.3333, 1.0, 0.2551], ["H", 0.1667, 0.1667, 0.2551], ["H", 0.3333, 0.5, 0.2551], ["H", 0.5, 0.8333, 0.2551], ["H", 0.6667, 0.6667, 0.2551], ["H", 0.6667, 0.1667, 0.2551], ["H", 0.8333, 0.5, 0.2551], ["H", 0.0, 0.8333, 0.2551], ["H", 1.0, 0.3333, 0.2551], ["N", 0.9892, 0.2472, 0.8179], ["N", 0.2821, 0.6545, 0.9556], ["N", 0.2089, 0.15, 0.8566], ["N", 0.4927, 0.4461, 0.96], ["O", 0.4298, 0.0386, 0.6815], ["N", 0.2182, 0.8601, 0.6449], ["O", 0.1645, 0.1336, 0.9167], ["Si", 0.1691, 0.0912, 0.6515], ["Si", 0.8277, 0.1642, 0.8361], ["N", 0.4538, 0.7647, 0.805], ["Si", 0.7682, 0.7908, 0.9396], ["O", 0.8513, 0.15, 0.8689], ["Si", 0.8193, 0.32, 0.9455], ["O", 0.9897, 0.4803, 0.8327], ["N", 0.5912, 0.6981, 0.6807], ["N", 0.8143, 0.162, 0.6385], ["Si", 0.3067, 0.0854, 0.8442], ["O", 0.7035, 0.7499, 0.8073], ["O", 0.6248, 0.3312, 0.8665], ["Si", 0.2867, 0.7458, 0.723], ["Si", 0.3356, 0.6563, 0.7816], ["Si", 0.8561, 0.7994, 0.8218], ["Si", 0.0546, 0.4497, 0.703], ["Si", 0.9113, 0.4493, 0.7514], ["O", 0.732, 0.896, 0.7231], ["O", 0.1431, 0.9984, 0.6798], ["O", 0.7273, 0.4244, 0.815], ["Si", 0.482, 0.5511, 0.6659], ["N", 0.9172, 0.6827, 0.8266], ["O", 0.4873, 0.1573, 0.7694], ["O", 0.5367, 0.2738, 0.7194], ["O", 0.3275, 0.5295, 0.6623], ["N", 0.9262, 0.4447, 0.6821], ["O", 0.4501, 0.8068, 0.713], ["Si", 0.6786, 0.7154, 0.8752], ["Si", 0.0987, 0.9918, 0.9368], ["Si", 0.5715, 0.4124, 0.8868], ["Si", 0.3788, 0.4295, 0.7545], ["Si", 0.6035, 0.8087, 0.8182], ["O", 0.7707, 0.007, 0.8177], ["O", 0.396, 0.8726, 0.912], ["O", 0.9072, 0.6601, 0.8943], ["Si", 0.5632, 0.421, 0.7074], ["N", 0.1933, 0.8349, 0.713], ["N", 0.9401, 0.0988, 0.7637], ["Si", 0.1326, 0.8439, 0.6779], ["Si", 0.0784, 0.7483, 0.9019], ["O", 0.6882, 0.7441, 0.9087], ["Si", 0.8965, 0.9872, 0.7326], ["N", 0.807, 0.2894, 0.9119], ["N", 0.6951, 0.8614, 0.9608], ["O", 0.4835, 0.4749, 0.631], ["O", 0.215, 0.3197, 0.7457], ["Si", 0.1084, 0.6082, 0.9496], ["Si", 0.1094, 0.4405, 0.8235], ["Si", 0.1856, 0.3827, 0.6572], ["O", 0.2359, 0.1205, 0.7851], ["N", 0.0027, 0.375, 0.7367], ["O", 0.1102, 0.8022, 0.8687], ["O", 0.3709, 0.6363, 0.8957], ["Si", 0.2559, 0.1942, 0.8888], ["N", 0.7099, 0.3671, 0.9615], ["N", 0.4747, 0.3967, 0.6773], ["O", 0.9423, 0.5775, 0.7289], ["Si", 0.624, 0.2873, 0.8338], ["O", 0.7265, 0.523, 0.6999], ["Si", 0.5973, 0.8216, 0.7006], ["N", 0.5141, 0.9989, 0.6321], ["O", 0.5969, 0.0557, 0.8786], ["O", 0.6361, 0.9752, 0.6801], ["Si", 0.6659, 0.0043, 0.6439], ["O", 0.1957, 0.5999, 0.7061], ["Si", 0.4748, 0.3254, 0.6459], ["O", 0.5925, 0.5489, 0.8693], ["O", 0.4004, 0.5769, 0.7638], ["Si", 0.3829, 0.0074, 0.648], ["Si", 0.5952, 0.2142, 0.7437], ["Si", 0.9426, 0.7311, 0.8623], ["O", 0.811, 0.1713, 0.9627], ["O", 0.0926, 0.3509, 0.6849], ["O", 0.5646, 0.7501, 0.8542], ["O", 0.4926, 0.4778, 0.7292], ["O", 0.6617, 0.4649, 0.9147], ["O", 0.2836, 0.7253, 0.7569], ["Si", 0.7485, 0.1407, 0.8954], ["Si", 0.5874, 0.091, 0.6925], ["O", 0.2444, 0.524, 0.8473], ["Si", 0.8301, 0.3166, 0.6546], ["O", 0.4086, 0.3185, 0.8962], ["O", 0.9893, 0.1312, 0.7145], ["O", 0.9854, 0.4453, 0.959], ["N", 0.1531, 0.0284, 0.9706], ["Si", 0.8962, 0.5291, 0.8135], ["N", 0.3416, 0.1456, 0.6372], ["N", 0.9798, 0.9541, 0.8071], ["O", 0.9292, 0.9109, 0.9344], ["O", 0.4351, 0.3657, 0.7787], ["O", 0.3709, 0.813, 0.8589], ["O", 0.0565, 0.7006, 0.967], ["O", 0.6731, 0.8743, 0.631], ["O", 0.6035, 0.0908, 0.7264], ["O", 0.1405, 0.8876, 0.9209], ["Si", 0.4336, 0.9467, 0.8809], ["O", 0.9476, 0.5256, 0.7816], ["O", 0.706, 0.1989, 0.8299], ["O", 0.6024, 0.3178, 0.6338], ["N", 0.8601, 0.4191, 0.626], ["O", 0.22, 0.9519, 0.8233], ["O", 0.9699, 0.8892, 0.7291], ["O", 0.1917, 0.5205, 0.7951], ["Si", 0.6852, 0.004, 0.95], ["O", 0.7479, 0.332, 0.7534], ["Si", 0.1348, 0.9582, 0.7959], ["Si", 0.0899, 0.8514, 0.7387], ["Si", 0.941, 0.0835, 0.7998], ["Si", 0.3701, 0.6675, 0.8617], ["O", 0.9721, 0.7128, 0.6788], ["N", 0.8356, 0.8053, 0.8584], ["Si", 0.4037, 0.2131, 0.7893], ["Si", 0.8861, 0.5636, 0.6955], ["O", 0.3637, 0.0391, 0.8722], ["O", 0.1299, 0.3974, 0.627], ["O", 0.5458, 0.9982, 0.9616], ["O", 0.6928, 0.2314, 0.6766], ["O", 0.2047, 0.2485, 0.6561], ["N", 0.4531, 0.2039, 0.8232], ["O", 0.7696, 0.6545, 0.9561], ["Si", 0.3143, 0.7055, 0.9201], ["Si", 0.6428, 0.4691, 0.9485], ["N", 0.1354, 0.6427, 0.9141], ["Si", 0.0449, 0.2439, 0.7415], ["O", 0.0392, 0.0049, 0.6312], ["N", 0.111, 0.8423, 0.7716], ["O", 0.7251, 0.0145, 0.9171]]}, "definitions": "The barrier for holes is the channel's valence edge less the insulator's, and that for electrons is the insulator's conduction edge less the channel's. By our own rule, the glass's valence edge passes over one filled level for every 20 anions, which in oxides usually puts it 0.2 to 0.7 eV under the highest, and with nitrogen can put it further. Its conduction edge passes over up to as many empty levels that are spread over fewer than ten atoms.", "run_times": ["r²SCAN and HSE06 on the channel's crystal (4 atoms): 11 s on 16 vCPUs (Intel Xeon).", "melt, quench and vibrations of the glass with PET-MAD, 6 runs (118 atoms): 2,823 to 2,901 s each on 4 vCPUs (AMD EPYC).", "r²SCAN relaxation of the glass in the DFT code, 6 runs (118 atoms): 81 to 374 s each on 16 vCPUs (AMD EPYC, Intel Xeon).", "levels of the glass in the DFT code, once with HSE06 and twice with dielectric-dependent PBE0, 6 runs (118 atoms): 159 to 203 s each on 16 vCPUs (AMD EPYC).", "melt and quench of the insulator on the channel with PET-MAD, 10 runs (302 atoms): 615 to 4,286 s each on 16 vCPUs (AMD EPYC, Intel Xeon).", "r²SCAN relaxation of the stack in the DFT code, 10 runs (392 atoms): 285 to 813 s each on 16 vCPUs (AMD EPYC, Intel Xeon)."]}